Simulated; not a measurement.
{"formula": "CrFe6Ge", "space_group": "Pm-3", "property": "electric field gradients and quadrupole couplings", "method": {"name": "r²SCAN", "program": "dft", "known_error": "In our tests on 74 crystals, none a known magnet or with a U, 83 quadrupole couplings lay typically 10% from the measured ones, but small ones can be far off, and in four salts with nearly degenerate d orbitals Fe's Mössbauer splittings were mostly 1.6 to 3 times too large."}, "notes": ["The gradients are for atoms at rest. Vzz is the tensor's principal value of largest size.", "The gradients are those of the magnetic state, whose order, uneven filling of the orbitals or slight distortion can give a site a gradient or an asymmetry that the structure's symmetry forbids. Where it makes a site's atoms differ, the largest is given.", "The remaining notes are on the crystal's structure and ground state.", "r²SCAN puts the magnetic metals Cr, Fe and Co too low in energy beside many of their compounds, so one that has been made can seem unstable, most of all where that element is among its competing phases.", "r²SCAN can give a metal moments that are too large, or that the real one lacks, and can choose the wrong order."], "values": {"sites": {"Cr": {"Vzz_1e21_V_per_m2": 0.0}, "Fe": {"Vzz_1e21_V_per_m2": -7.0, "asymmetry": 0.25, "Vzz_axis": "along ⟨100⟩ (towards a neighbouring Fe)"}, "Ge": {"Vzz_1e21_V_per_m2": 0.0}}}, "structure": {"cell": {"a": 4.623}, "sites": [["Cr", "1a", 0, 0, 0], ["Fe", "6f", 0.2482, 0, 0.5], ["Ge", "1b", 0.5, 0.5, 0.5]], "relaxed_in": "r²SCAN", "starting_structure": "a calculated one from the Alexandria database"}, "ground_state": {"method": "r²SCAN", "program": "dft", "energy_above_hull_meV_per_atom": 105, "magnetic_order": "ferrimagnetic"}, "notes_on_the_results": {"notes": ["By Löwdin's projections, Fe's d orbitals hold 6.75 electrons, and dxy + dx²−y² − (dxz + dyz)/2 − dz² is −0.17, with z along the axis of Vzz. These counts move charge from anions to cations, so they compare only between sites with like neighbours, and to about 0.03 electron. A positive imbalance makes Vzz more positive, but uneven p orbitals, which aren't counted, often outweigh it."]}, "run_times": {"this_property": ["r²SCAN single point with electric field gradients, 2 runs (8 atoms, spin-polarised): 17 s (2,000 k-points) and 54 s (4,000 k-points) on 16 vCPUs.", "r²SCAN single point (8 atoms, 864 k-points, spin-polarised): 78 s on 4 vCPUs (Intel Xeon).", "Together these used 24 vCPU-minutes."]}}